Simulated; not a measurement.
{"formula": "CoNb2O6", "space_group": "C2/m", "property": "magnetic ordering temperature, exchange couplings and magnons", "method": {"name": "r²SCAN+U (U = 2.3 eV on Co) fit to collinear orders' energies, with a classical Monte Carlo", "program": "The DFT code and UppASD 6.0.2", "known_error": "On oxides and fluorides with a U it was mostly too low, and came within a quarter of the measured ordering temperature for 7 of 9 in our first test but only 1 of 11 in a second, where it gave 0.1 to 2 times the measured one, and it was far too high for a ferromagnetic iodide."}, "notes": ["The couplings are from the energies of collinear orders, with the relaxed crystal held. 25 runs were made, in cells of up to 36 atoms. The k-meshes have 72 to 144 points.", "The magnons are from linear spin-wave theory without anisotropy.", "The Curie–Weiss temperature is much rougher than an ordering temperature, and can have the wrong sign where couplings compete.", "A coupling's neighbours are the number of such pairs that an atom of its first site has, on average.", "With the same couplings, quantum spins S would have mean-field and Curie–Weiss temperatures (S + 1)/S times as large as these classical ones.", "With a U the couplings and magnons may still be too strong. Classical spins order too low, which can hide that in the temperature.", "The remaining notes are on the crystal's structure and ground state.", "In our tests on oxides, the gap in r²SCAN with a U missed measured ones by 0.5 eV on average, and was about as often too wide as too narrow.", "r²SCAN+U can choose the wrong magnetic order, or give one to a crystal that really has none."], "structure": {"cell": {"a": 9.055, "b": 6.736, "c": 7.344, "beta": 112.31}, "sites": [["Co", "4i", 0.3334, 0, 0.3306], ["Nb", "2a", 0, 0, 0], ["Nb", "2c", 0, 0, 0.5], ["Nb", "4i", 0.3342, 0, 0.8138], ["O", "4g", 0, 0.3057, 0], ["O", "4i", 0.0892, 0, 0.2912], ["O", "4i", 0.2209, 0, 0.02], ["O", "4i", 0.4333, 0, 0.638], ["O", "8j", 0.1676, 0.1896, 0.6605]], "relaxed_in": "r²SCAN+U (U = 2.3 eV on Co)", "starting_structure": "a calculated one from the Materials Project"}, "values": {"neel_temperature_K": 22, "mean_field_temperature_K": 33, "curie_weiss_temperature_K": -24, "model_keeps_the_order": true, "magnon_bandwidth_meV": 7.1, "fastest_magnon_speed_km_per_s": 3.9, "slowest_magnon_speed_km_per_s": 1.7, "mean_spins_with_what_they_induce_μB": {"Co": 3.0}, "chief_couplings": [{"pair": "Co–Co", "distance_Å": 3.1, "neighbours": 1, "spins": "parallel", "J_meV": 1.55}, {"pair": "Co–Co", "distance_Å": 4.76, "neighbours": 1, "spins": "parallel", "J_meV": 0.03}, {"pair": "Co–Co", "distance_Å": 5.62, "neighbours": 1, "spins": "parallel", "J_meV": -0.08}, {"pair": "Co–Co", "distance_Å": 5.62, "neighbours": 1, "spins": "opposed", "J_meV": -0.05}, {"pair": "Co–Co", "distance_Å": 5.64, "neighbours": 4, "spins": "half opposed", "J_meV": -0.14}, {"pair": "Co–Co", "distance_Å": 6.15, "neighbours": 1, "spins": "parallel", "J_meV": -0.08}, {"pair": "Co–Co", "distance_Å": 6.62, "neighbours": 1, "spins": "opposed", "J_meV": 0.32}, {"pair": "Co–Co", "distance_Å": 6.74, "neighbours": 2, "spins": "opposed", "J_meV": -2.18}, {"pair": "Co–Co", "distance_Å": 7.35, "neighbours": 1, "spins": "opposed", "J_meV": -1.66}, {"pair": "Co–Co", "distance_Å": 7.35, "neighbours": 2, "spins": "opposed", "J_meV": -0.72}]}, "measured": ["Measured on CoNb2O6 (Pbcn): Néel temperature 2.95 K (into an incommensurate spin-density wave)."], "ground_state": {"method": "r²SCAN+U", "program": "dft", "energy_above_hull_meV_per_atom": 51, "magnetic_order": "antiferromagnetic"}, "notes_on_the_results": {"notes": ["They are fitted to E = −Σ J e·e over pairs of unit vectors, so a positive J favours parallel spins. There are 12 couplings, out to 7.4 Å, which take in those of longer bonds. Of the couplings, 1 is too small to tell from none, and taken as none. The fit misses the energies by 0.00 meV per spin, where those energies span 7.5 meV per spin. Its orbitals' filling has less symmetry than its atoms, so pairs that only the atoms' symmetry relates have couplings of their own, and the spins' order is given its best orientation to the orbitals. The model keeps that filling at every temperature.", "All of one atom's couplings add up to: Co +8.64 meV. In such a sum each counts as positive where it favours this order. In the model, parallel spins lie 7.5 meV per spin above this order, with the structure held.", "In the model this order is stable against every small turn, so no spiral, canting or other order lies lower.", "The remaining notes are on the crystal's structure and ground state.", "The crystal lies 51 meV per atom above another structure of this formula, a measured one (COD 8103680) in space group Pbcn."]}, "run_times": {"this_property": ["r²SCAN+U single point, 25 runs (spin-polarised): from 43 s (18 atoms, 144 k-points) to 13 min (36 atoms, 90 k-points) on 16 vCPUs (Intel Xeon), summing to 78 min.", "UppASD, classical Heisenberg Monte Carlo temperature scan with the model's ground state and spin waves (4 spins and 30 couplings per cell, supercells of some thousands of spins): 25 s on 16 vCPUs (AMD EPYC).", "Together these used 21 vCPU-hours."]}}